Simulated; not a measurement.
{"formula": "Gd2YNi3Al3", "space_group": "Amm2", "property": "Mössbauer parameters", "of": {"nucleus": "155Gd"}, "method": {"name": "r²SCAN", "program": "dft", "known_error": "In our tests its isomer shifts missed 17 measured ones by 0.02 mm/s on average, of a range of 0.7."}, "notes": ["The parameters are for atoms at rest. Velocities are for the γ ray of 86.5 keV. The coupling is eQVzz, for the ground level's tabulated quadrupole moment Q of +1270 mb (Stone, IAEA, INDC(NDS)-0833, 2021).", "The isomer shift is against a source in SmPd₃, from the density at the nucleus by a straight line that is fitted to the measured shifts of 17 sites. Thirteen of those sites are in closely related silicides, and none is in an oxide. In our tests on three metals, Vzz was 0.4 to 1.6 times the measured one.", "Spin–orbit coupling is left out, which can move the gradients at and beside Gd. In our tests it moved some heavy elements' by next to nothing, and Bi's in Bi₂Se₃ by over half.", "The gradients are those of the magnetic state, whose order, uneven filling of the orbitals or slight distortion can give a site a gradient or an asymmetry that the structure's symmetry forbids.", "The remaining notes are on the crystal's structure and ground state.", "r²SCAN can choose the wrong magnetic order in a metal."], "structure": {"cell": {"a": 3.983, "b": 11.979, "c": 6.864}, "sites": [["Gd", "4d", 0, 0.2085, 0], ["Y", "2a", 0, 0, 0.3745], ["Ni", "2a", 0, 0, 0.7925], ["Ni", "4e", 0.5, 0.1675, 0.2915], ["Al", "2b", 0.5, 0, 0.0235], ["Al", "4e", 0.5, 0.1148, 0.6741]], "relaxed_in": "r²SCAN", "starting_structure": "a calculated one from the Open Quantum Materials Database"}, "values": {"sites": {"Gd": {"isomer_shift_mm_per_s": 0.2, "quadrupole_coupling_mm_per_s": 4.4, "Vzz_1e21_V_per_m2": 10.0, "asymmetry": 0.62, "Vzz_axis": "at 45° to its shortest bond (to Ni)"}}}, "ground_state": {"method": "r²SCAN", "program": "dft", "energy_above_hull_meV_per_atom": 6, "magnetic_order": "antiferromagnetic"}, "notes_on_the_results": {"notes": ["No hyperfine field is given, since in our tests at Eu and Gd its contact part was 3 to 8 times the whole measured field."]}, "run_times": {"this_property": ["r²SCAN single point with electric field gradients, 2 runs (18 atoms, spin-polarised): 38 s (300 k-points) and 2.0 min (576 k-points) on 16 vCPUs."]}}